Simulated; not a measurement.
{"formula": "ZnInGeAs3", "space_group": "Cm", "property": "point defect", "of": {"defect": "Al on Ge's site"}, "method": {"name": "HSE06 supercell at one k-point, with the atoms held where r²SCAN+rVV10 left them after a search in PBEsol, and corrected for its size", "program": "VASP 6.6.1, with our DFT code for the band gap and the permittivities, and pydefect 0.10.1 for the correction", "known_error": "Only two deep acceptors' levels were checked, which were 0.06 and 0.13 eV deeper than measured; those tests had no host whose gap r²SCAN closes."}, "notes": ["Charges from +1 to −1 were calculated, in a supercell of 48 atoms whose images lie 10.0 Å apart. There, at one mean-value k-point, away from Γ, VASP relaxed eight defect structures with PBEsol, and then, with r²SCAN+rVV10, the best at each charge that the defect held. A relaxation stops, often at its first step in the second functional, once it is predicted to gain under 4 meV more in the first or 8 meV in the second, and that gain is counted. One that runs out of steps may have up to 50 meV left. The size correction (after Kumagai and Oba) uses a static permittivity of 14.4 to 15.1 by axis, from our DFT code's perturbation theory with r²SCAN. That functional gives this crystal next to no gap, so the permittivity is a rough one, from a coarse k-mesh that avoids the points of high symmetry.", "A shallow level's depth isn't the hybrid's own, since the model takes its mass and permittivity from the study in r²SCAN."], "caution": "Some of these results are doubtful; see the notes after them.", "structure": {"cell": {"a": 13.531, "b": 4.082, "c": 5.804, "beta": 115.29}, "sites": [["Zn", "2a", 0, 0, 0], ["In", "2a", 0.3321, 0, 0.3172], ["Ge", "2a", 0.662, 0, 0.6373], ["As", "2a", 0.1545, 0, 0.8793], ["As", "2a", 0.5065, 0, 0.229], ["As", "2a", 0.8328, 0, 0.5982]], "relaxed_in": "r²SCAN+rVV10", "starting_structure": "a calculated one from the Alexandria database"}, "values": {"host_band_gap_eV": 0.3, "stable_charges": [0, -1], "transition_levels": [{"charges": "0/-1", "above_valence_band_eV": 0.05, "below_conduction_band_eV": 0.26, "kind": "shallow acceptor"}]}, "ground_state": {"method": "r²SCAN+rVV10", "program": "our DFT code", "energy_above_hull_meV_per_atom": 26, "magnetic_order": "none"}, "notes_on_the_results": {"notes": ["VASP then ran HSE06 on two of the defect's structures and on the perfect cell, with the atoms held. Those are the states that were stable in r²SCAN or might become so, and the hybrid hasn't tested any other charge. The valence-band top is the perfect cell's highest level, moved by r²SCAN's step from its k-point to the true top, and the gap of 0.3 eV is HSE06's by our DFT code.", "As the Fermi level rises through the gap, the defect's charge goes from 0 to −1. (0/−1) is shallow: no deeper state of its hole was found, and a hydrogen-like model with a calculated band mass of 0.72 free-electron masses binds it by roughly 0.046 eV. No positive state was found to be stable in the gap.", "Counting from the valence-band top, the study from r²SCAN+rVV10's energies, in the same gap, has (0/−1) shallow, about 0.046 eV from the valence-band top by a hydrogen-like model.", "At a charge of −1, it has 4 As at 2.39 to 2.50 Å, where Ge had 4 As at 2.40 to 2.50 Å.", "In HSE06 some of the charge is in a band at a charge of 0, so that state is left out.", "These further numbers aren't settled. A state at a charge of 0 isn't counted, since some of the charge is in a band. If it is counted, then by HSE06's own states, at 0 and −1, (0/−1) lies 0.38 eV inside the valence band. The energy of so spread a hole depends on the cell. At its one k-point, the perfect crystal's highest filled level lies 0.65 eV below the valence-band top, and the hole gains up to 0.11 eV by exchange with itself.", "With so narrow a gap in r²SCAN the bands are far from parabolic, so the band mass is rough, and so is a shallow level's depth. Only the nearest neighbours are listed, so longer bonds may be left out.", "In r²SCAN+rVV10 the crystal's bands meet or nearly do, so its step to the valence-band top is rough.", "The remaining notes are on the crystal's structure and ground state.", "The ground state's bands, in r²SCAN+rVV10, touch or overlap only slightly, and that functional can close a real gap."]}, "run_times": {"this_property": ["Our DFT code, r²SCAN single point, 2 runs (6 atoms): 9 s (64 k-points) and 33 s (576 k-points) on 4 vCPUs.", "Our DFT code, r²SCAN single point with band energies, 2 runs (6 atoms, 320 k-points): 16 s (bands at 414 k-points) and 26 s (bands at 1,353 k-points) on 16 vCPUs (AMD EPYC).", "Our DFT code, r²SCAN single point with band energies, 2 runs (6 atoms): 9 s (135 k-points, bands at 4 k-points) and 12 s (320 k-points, bands at 15 k-points) on 4 vCPUs (AMD EPYC).", "Our DFT code, HSE06 single point with band energies, 4 runs (6 atoms, 135 k-points): from 96 s (bands at 4 k-points) to 2.7 min (bands at 6 k-points) on 16 vCPUs (AMD EPYC), summing to 9.1 min.", "Our DFT code, r²SCAN DFPT permittivity and Born charges with their ground state (6 atoms, 72 k-points): 81 s on 16 vCPUs (AMD EPYC).", "Our DFT code, r²SCAN DFPT Γ-point phonons with their ground state (6 atoms, 72 k-points): 6.0 min on 16 vCPUs (AMD EPYC).", "pydefect, finite-size charge corrections, 8 runs: 2 to 3 s each on 4 vCPUs, summing to 17 s.", "Its runs, timed or not, include those on the perfect crystal, and the semilocal search for the defect's structures."]}}